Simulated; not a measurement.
{"formula": "BaNbSbO6", "space_group": "P-31c", "property": "Mössbauer parameters", "of": {"nucleus": "121Sb"}, "method": {"name": "r²SCAN", "program": "dft", "known_error": "In our tests its isomer shifts missed 16 measured ones by 0.5 mm/s on average, and its quadrupole couplings missed 83 measured ones of various elements, three of them Sb's, by 10% in the median."}, "notes": ["The parameters are for atoms at rest. Velocities are for the γ ray of 37.13 keV. The coupling is eQVzz, for the ground level's tabulated quadrupole moment Q of −543 mb (Stone, IAEA, INDC(NDS)-0833, 2021).", "The isomer shift is against InSb, from the density at the nucleus by a straight line that is fitted to the measured shifts of 16 sites. In our tests that line put InSb itself at +0.47 mm/s, and not at zero. How well it ranks similar crystals hasn't been tested.", "Spin–orbit coupling is left out, which can move the gradients at and beside Sb. In our tests it moved some heavy elements' by next to nothing, and Bi's in Bi₂Se₃ by over half.", "The remaining notes are on the crystal's structure and ground state.", "In a wide-gap oxide of Ti, V, Nb, Ta, Mo or W, the gap in r²SCAN is typically 0 to 15% below the measured edge of absorption, by our tests."], "structure": {"cell": {"a": 5.368, "c": 11.401}, "sites": [["Ba", "2b", 0, 0, 0], ["Nb", "2c", "1/3", "2/3", 0.25], ["Sb", "2d", "2/3", "1/3", 0.25], ["O", "12i", 0.0012, 0.393, 0.6523]], "relaxed_in": "r²SCAN", "starting_structure": "a calculated one from the Alexandria database"}, "values": {"sites": {"Sb": {"isomer_shift_mm_per_s": 7.97, "quadrupole_coupling_mm_per_s": 0.06, "Vzz_1e21_V_per_m2": -0.147, "asymmetry": 0, "Vzz_axis": "along c"}}}, "ground_state": {"method": "r²SCAN", "program": "dft", "energy_above_hull_meV_per_atom": 47, "magnetic_order": "none"}, "notes_on_the_results": {"notes": ["By Löwdin's projections, Sb's valence shell holds 0.98 s and 1.74 p electrons, of which the p orbital along the axis of Vzz holds 0.58 electrons, and the two across it 0.58 each on average. These counts move charge from anions to cations, so they compare only between sites with like neighbours, and to about 0.03 electron. In our tests an imbalance of under 0.2 electron followed the gradient poorly. In a few test crystals an s electron was worth about −19 mm/s of shift, and a p electron +1."]}, "run_times": {"this_property": ["r²SCAN single point with electric field gradients (18 atoms, 196 k-points): 15 s on 4 vCPUs (AMD EPYC).", "r²SCAN single point (18 atoms, 196 k-points): 18 s on 4 vCPUs (AMD EPYC).", "Together these used 2.2 vCPU-minutes."]}}